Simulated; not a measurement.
{"formula": "CaNi2RuGa4", "space_group": "R-3m", "property": "electric field gradients and quadrupole couplings", "method": {"name": "r²SCAN", "program": "our DFT code", "known_error": "In our tests on 74 crystals, 83 quadrupole couplings of various elements lay typically 10% from the measured ones, and within 25% four times in five, though small ones can be far off."}, "notes": ["The gradients are for atoms at rest. Vzz is the tensor's principal value of largest size. A coupling is the size of eQVzz/h, for the isotope's tabulated quadrupole moment Q (Stone, IAEA, INDC(NDS)-0833, 2021). A site's number counts its element's sites in the structure's order.", "The gradient at Ni is less sure than the known error says. In our repeats of gradients over 0.3 × 10²¹ V/m² that passed our other checks, our DFT code's and VASP's sizes differed by over a quarter at 17 of 48 sites of Ni and 12 of 44 of Ir, against 4% of all others."], "caution": "Some of these results are doubtful; see the notes after them.", "values": {"sites": {"Ca": {"Vzz_1e21_V_per_m2": 0.33, "asymmetry": 0.0, "isotope": "43Ca", "quadrupole_coupling_size_MHz": 0.325, "highest_NQR_line_MHz": 0.07}, "Ni": {"Vzz_1e21_V_per_m2": -0.21, "asymmetry": 0.0, "isotope": "61Ni", "quadrupole_coupling_size_MHz": 0.837, "highest_NQR_line_MHz": 0.418}, "Ru": {"Vzz_1e21_V_per_m2": -1.86, "asymmetry": 0.0, "isotope": "101Ru", "quadrupole_coupling_size_MHz": 20.7, "highest_NQR_line_MHz": 6.2}, "Ga1": {"Vzz_1e21_V_per_m2": 8.61, "asymmetry": 0.0, "Vzz_axis": "along c (towards a neighbouring Ni)", "isotope": "69Ga", "quadrupole_coupling_size_MHz": 35.6, "highest_NQR_line_MHz": 17.8}, "Ga2": {"Vzz_1e21_V_per_m2": -5.05, "asymmetry": 0.0, "Vzz_axis": "along c (towards a neighbouring Ru)", "isotope": "69Ga", "quadrupole_coupling_size_MHz": 20.9, "highest_NQR_line_MHz": 10.4}}}, "structure": {"cell": {"a": 4.057, "c": 27.236}, "sites": [["Ca", "3a", 0, 0, 0], ["Ni", "6c", 0, 0, 0.2291], ["Ru", "3b", 0, 0, 0.5], ["Ga", "6c", 0, 0, 0.131], ["Ga", "6c", 0, 0, 0.406]], "relaxed_in": "r²SCAN", "starting_structure": "a calculated one from the Alexandria database"}, "ground_state": {"method": "r²SCAN", "program": "our DFT code", "energy_above_hull_meV_per_atom": 75, "magnetic_order": "none"}, "notes_on_the_results": {"notes": ["By Löwdin's projections, Ga1's p orbital along the axis of Vzz holds 0.67 electrons, and the two across it 0.80 each on average; Ga2's p orbital along the axis of Vzz holds 0.88 electrons, and the two across it 0.76 each on average. These counts move charge from anions to cations, so they compare only between sites with like neighbours, and to about 0.03 electron. In our tests an imbalance of under 0.2 electron followed the gradient poorly.", "At Ca, Ni and Ru, a coarser mesh of k-points may change the gradient by up to a quarter, or by 0.04 × 10²¹ V/m² where it is small."]}, "run_times": {"this_property": ["Our DFT code, r²SCAN single point with electric field gradients, 2 runs (8 atoms): 11 s (1,728 k-points) and 16 s (3,267 k-points) on 16 vCPUs (AMD EPYC).", "Our DFT code, r²SCAN single point (8 atoms, 722 k-points): 26 s on 4 vCPUs (AMD EPYC).", "Together these used 8.9 vCPU-minutes."]}}